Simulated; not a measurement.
{"what": "The least recoil energy that knocks F off a surface, as in sputtering and in the ion step of plasma atomic layer etching", "surface": "bare cubic TaN(100), then modified (added F: 6 in the cell, or 7.8 per nm²)", "kick": "It's given to the F atom, along the outward normal.", "series": "Other records change the material, its ending, the modifier, its coverage, the kicked atoms or the angle.", "method": "Born–Oppenheimer molecular dynamics in plane-wave PAW DFT, with r²SCAN in VASP, a cutoff of 400 eV and no dipole correction. It has a shifted 2×2 mesh, Gaussian smearing of 0.2 eV, whose free energy it follows, and the PAW files F, N and Ta_pv.", "search": "The kicked atoms are given one common velocity, and the rest start still, at 0 K. Velocity Verlet moves them on VASP's forces, with no thermostat and a time step that keeps each move under about 0.1 Å. As bonds stretch, the electrons are solved again from spin-polarised starts, and a lower state is taken. A trial near the threshold then goes back to about where that state became the lower. The energy that it still gains is added to the outward motion of the kicked atoms and their ligands. A trial ends once the leading atom has turned back, or has come clear, with whatever it carries, by 2.5 Å more than the covalent radii's sum and at least 4 Å, or by 0.8 Å less once it's over the whole slab and pulled by under 0.2 eV/Å. One that does neither in 1.6 ps or 700 steps, or that nears the slab's next image, counts as not leaving. One that is clear counts as leaving if it has energy to spare. That is its kinetic energy along the normal, less the binding that remains and the numerical drift of the total energy, of which a hot molecule, or one with atoms that weren't kicked, is charged only its rise's share. The binding comes from the slab and the fragment calculated apart, each neutral and as it stands. Kicks are tried until one that takes it off and one that doesn't lie within 6%. That assumes that a stronger kick never does less, which can fail where the atom runs into others or can take them with it. Where that seemed likely, a weaker kick was tried too.", "limits": "This is one site and one direction, and counts only the first flight. What leaves is taken to be neutral, and the electrons stay in their lowest state that was found. Their total spin is free to change, which a real flight may be too quick for, and would then cost more. There are no vibrations, which would spread the threshold, and no spin–orbit coupling, which would lower it for a heavy open-shell atom. It isn't the ion energy at which sputtering begins, since an ion passes on only part of its energy, and that has to be turned outwards.", "check_against_measurements": "Three thresholds in r²SCAN were checked against electron-beam damage. A threshold's largest part is the energy to free an atom, which was checked by 24 elements' cohesive energies, without zero-point or spin–orbit terms. In r²SCAN those are a mean of 0.36 eV (6%) off, and the differences between elements 0.51 eV (25%), of which 94% have the right sign. The three thresholds meet the marks that were set beforehand, and those differences miss theirs, of 20%. Neither check has a surface of this sort, so it's unchecked.", "slab": "Ta₃₂F₆N₃₂, over 77 Å². The slab was cut from the bulk crystal, with 4 atomic layers. The lowest 2 are held at the bulk's places. The modified layer is the lowest, in r²SCAN+rVV10 in our DFT code, of those that learned potentials proposed after 6,699 trial structures. A plasma leaves a layer that is less ordered, and often thicker. A search found a rearranged form of the unmodified surface that r²SCAN+rVV10 puts 0.93 eV a cell lower, which wasn't used. Its lattice is r²SCAN+rVV10's, from our DFT code. Its free atoms were relaxed in r²SCAN in VASP, to a largest force of 0.03 eV/Å.", "threshold_in_r²SCAN": {"eV": 5.97, "between_eV": [5.858, 6.18], "found": "where the spare energy vanishes, by interpolation", "the_F_leaves_just_above_it_as": "F", "ratio_to_the_frozen_removal_energy": 0.99}, "doubts": ["Some of these results are doubtful; see the notes after them."], "the_kicked_atoms": {"about": "In r²SCAN, before the kick. Bonds are judged by distance, up to 1.25 times the covalent radii's sum, but none is counted between a compound's cations, and only one for an H on a non-metal. Bader's charges scatter by about 0.1 e between like atoms.", "kicked_mass_Da": 19.0, "depth_of_the_F_under_the_highest_atom_Å": 0.0, "bonds_to_the_rest_Å": {"F–Ta": [1.89]}, "Bader_charges_e": {"the_kicked_F": -0.63, "mean_of_the_atoms_that_hold_it": {"Ta": 2.33}}}, "frozen_removal_energy": {"about": "The energy to take the kicked atoms far away with every atom frozen, theirs and the slab's, as single points on the r²SCAN structure. The slab and the free atoms are each neutral, and each the lowest that a few starting spins led to. The other methods start from r²SCAN's electronic states, and only rVV10 has long-range dispersion. Nothing relaxes, so it's more than a desorption energy.", "eV": {"r²SCAN": 6.02, "r²SCAN+rVV10": 6.1, "PBEsol": 6.11, "RPBE": 5.53}, "the_methods": "agree that it costs energy", "spread_eV": 0.58, "spread_%_of_r²SCAN's": 9.6, "moments_in_r²SCAN_μB": {"free F": 1, "the slab that is left": 0.01}}, "trials_in_r²SCAN": [{"kick_eV": 5.858, "outcome": "F comes clear, but would fall back", "after_fs": 67, "steps_calculated": 47, "highest_rise_Å": 2.76, "kinetic_energy_along_the_normal_eV": 0.73, "binding_that_remains_eV": 0.76, "spare_eV": -0.08, "drift_of_the_total_energy_%_of_the_kick": 1.0}, {"kick_eV": 6.18, "outcome": "F leaves", "after_fs": 65, "steps_calculated": 33, "highest_rise_Å": 2.92, "kinetic_energy_along_the_normal_eV": 1.0, "binding_that_remains_eV": 0.71, "spare_eV": 0.16, "gained_by_changes_of_spin_state_eV": 0.11, "drift_of_the_total_energy_%_of_the_kick": 2.1}, {"kick_eV": 8.732, "outcome": "F leaves", "after_fs": 41, "steps_calculated": 32, "highest_rise_Å": 2.86, "kinetic_energy_along_the_normal_eV": 3.5, "binding_that_remains_eV": 0.72, "spare_eV": 2.71, "drift_of_the_total_energy_%_of_the_kick": 0.8}], "least_energy_of_a_particle_that_could_give_the_kick": {"about": "By the kinematics of one elastic head-on collision, from the r²SCAN threshold. They hold only for one direct hit from behind the atom, as by an electron that has crossed a thin foil, and aren't thresholds for a plasma's ions.", "an_ion_eV": {"He": 10.4, "Ne": 5.97, "Ar": 6.83, "Kr": 9.9, "Xe": 13.5}, "an_electron_keV": 49.3}, "tests_of_the_method": {"The frozen removal energy in r²SCAN on a shifted 4×4 mesh": {"eV": 5.92, "difference_eV": -0.1, "difference_%": -1.7}}, "structure": {"about": "In Å, with atoms counted from 0.", "cell": [[8.774, 0.0, 0.0], [0.0, 8.774, 0.0], [0.0, 0.0, 22.5]], "symbols": ["Ta", "Ta", "Ta", "Ta", "Ta", "Ta", "Ta", "Ta", "N", "N", "N", "N", "N", "N", "N", "N", "Ta", "Ta", "Ta", "Ta", "Ta", "Ta", "Ta", "Ta", "N", "N", "N", "N", "N", "N", "N", "N", "Ta", "Ta", "Ta", "Ta", "Ta", "Ta", "Ta", "Ta", "N", "N", "N", "N", "N", "N", "N", "N", "Ta", "Ta", "Ta", "Ta", "Ta", "Ta", "Ta", "Ta", "N", "N", "N", "N", "N", "N", "N", "N", "F", "F", "F", "F", "F", "F"], "positions": [[2.194, 4.387, 2.0], [4.387, 6.581, 2.0], [2.194, 0.0, 2.0], [4.387, 2.194, 2.0], [6.581, 4.387, 2.0], [0.0, 6.581, 2.0], [6.581, 0.0, 2.0], [0.0, 2.194, 2.0], [4.387, 4.387, 2.0], [6.581, 6.581, 2.0], [4.387, 0.0, 2.0], [6.581, 2.194, 2.0], [0.0, 4.387, 2.0], [2.194, 6.581, 2.0], [0.0, 0.0, 2.0], [2.194, 2.194, 2.0], [4.387, 4.387, 4.194], [6.581, 6.581, 4.194], [4.387, 0.0, 4.194], [6.581, 2.194, 4.194], [0.0, 4.387, 4.194], [2.194, 6.581, 4.194], [0.0, 0.0, 4.194], [2.194, 2.194, 4.194], [6.581, 4.387, 4.194], [0.0, 6.581, 4.194], [6.581, 0.0, 4.194], [0.0, 2.194, 4.194], [2.194, 4.387, 4.194], [4.387, 6.581, 4.194], [2.194, 0.0, 4.194], [4.387, 2.194, 4.194], [6.51, 4.517, 6.491], [0.102, 6.49, 6.41], [6.458, 0.132, 6.4], [0.163, 2.065, 6.362], [2.07, 4.544, 6.386], [4.518, 6.465, 6.368], [2.104, 0.095, 6.521], [4.543, 2.11, 6.433], [-0.092, 4.26, 6.459], [2.323, 6.707, 6.465], [-0.128, -0.099, 6.451], [2.357, 2.338, 6.385], [4.273, 4.292, 6.445], [6.689, 6.731, 6.444], [4.282, -0.107, 6.458], [6.767, 2.335, 6.378], [-0.093, 4.433, 8.666], [2.181, 6.664, 8.695], [0.11, -0.022, 8.667], [2.202, 2.109, 8.435], [4.504, 4.392, 8.657], [6.587, 6.477, 8.671], [4.291, 0.021, 8.68], [6.536, 2.232, 8.424], [2.185, 4.4, 8.491], [4.393, 6.582, 8.563], [2.203, 0.017, 8.83], [4.359, 2.204, 8.656], [6.599, 4.332, 8.806], [0.004, 6.59, 8.644], [6.572, 0.032, 8.521], [0.006, 2.194, 8.543], [4.311, 4.351, 10.537], [2.252, 6.521, 10.564], [0.095, 4.255, 10.54], [6.572, 6.63, 10.546], [4.468, 8.787, 10.56], [-0.076, 0.115, 10.547]], "held_atoms": [0, 1, 2, 3, 4, 5, 6, 7, 8, 9, 10, 11, 12, 13, 14, 15, 16, 17, 18, 19, 20, 21, 22, 23, 24, 25, 26, 27, 28, 29, 30, 31], "kicked_atoms": [68], "direction_of_the_kick": [0, 0, 1], "moves_of_over_0.2_Å_by_the_end_of_the_trial_at_6.18_eV": {"N 46": [0.01, 0.0, 0.25], "F 68": [-0.13, 0.13, 2.92]}}, "notes_on_the_results": {"doubts": ["r²SCAN gives this metal's slab magnetic moments, which the real one probably lacks."]}, "run_times": ["r²SCAN relaxation in VASP, 2 runs (70 atoms): 1,512 to 3,963 s each on 32 vCPUs (AMD EPYC).", "single point in VASP (r²SCAN), 7 runs (69 to 70 atoms): 830 to 1,924 s each on 32 vCPUs (AMD EPYC, Intel Xeon).", "single points of a free atom or molecule in VASP, in several spin states (r²SCAN) (1 atoms): 45 s on 16 vCPUs (AMD EPYC).", "a leg of a r²SCAN trajectory in VASP, 11 runs (70 atoms): 2,246 to 9,637 s each on 32 vCPUs (AMD EPYC).", "single points in VASP (r²SCAN, r²SCAN+rVV10, PBEsol, RPBE), 2 runs (69 to 70 atoms): 399 to 2,716 s each on 32 vCPUs (AMD EPYC, Intel Xeon).", "single points of a free atom or molecule in VASP, in several spin states (r²SCAN, r²SCAN+rVV10, PBEsol, RPBE) (1 atoms): 59 s on 16 vCPUs (AMD EPYC).", "r²SCAN single point in VASP, with Bader's charges by critic2 (70 atoms): 1,846 s on 32 vCPUs (AMD EPYC)."]}